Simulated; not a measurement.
{"formula": "LaPd6Bi", "space_group": "P4/mmm", "property": "relaxed structure and formation energy", "method": {"name": "r²SCAN", "program": "dft", "known_error": "On alloys and other crystals with few anions or none in our tests, it missed measured formation enthalpies by 0.05 eV per atom and volumes by 1.5% on average. Its competing phases and elements may have used any of our builds. Put on one zero, their energies agreed within 0.13 meV per atom in nine of ten, but about one magnetic run in fifty ended in another state."}, "notes": ["A learned potential took the relaxation's first steps, and DFT finished it. No distortion of lower symmetry was looked for, except any that an order of spins or orbitals brings, so the crystal may be unstable against one.", "The values with spin–orbit coupling rest on a further run, with no atom moved. All the others leave it out. In our tests on four compounds of Pb, formation energies lay 0.12 eV per atom below measured enthalpies on average without the coupling, and 0.03 below with it.", "The hull is built from a list of measured and predicted phases of these elements, in the same method. Most of those were relaxed by a learned potential and then loosely by DFT, which in a few left the potential's cell as it was.", "In our tests the cohesive energies of 22 transition metals missed by 0.4 eV per atom on average, and a compound carries its elements' errors in proportion.", "Without spin–orbit coupling, which lowers free atoms of Tl, Pb, Bi and Po, the cohesive energy is too high.", "The states at the Fermi level are averaged over about 0.1 eV.", "A label such as Pd1 counts that element's sites, in the structure's order.", "The formation energy is relative to double hcp La, fcc Pd (ferromagnetic in r²SCAN, unlike the real metal; the moments lower that metal by about 10 meV per Pd atom) and rhombohedral Bi.", "Our list of phases has no other structure of this formula, so none was compared."], "structure": {"cell": {"a": 4.169, "c": 8.236}, "sites": [["La", "1a", 0, 0, 0], ["Pd", "1c", 0.5, 0.5, 0], ["Pd", "1d", 0.5, 0.5, 0.5], ["Pd", "4i", 0, 0.5, 0.2574], ["Bi", "1b", 0, 0, 0.5]], "relaxed_in": "r²SCAN", "before_relaxation": {"source": "a calculated one from the Alexandria database", "space_group": "P4/mmm", "cell": {"a": 4.201, "c": 8.317}, "sites": [["La", "1a", 0, 0, 0], ["Pd", "1c", 0.5, 0.5, 0], ["Pd", "1d", 0.5, 0.5, 0.5], ["Pd", "4i", 0, 0.5, 0.2562], ["Bi", "1b", 0, 0, 0.5]]}}, "values": {"formation_energy_eV_per_atom": -0.507, "energy_above_hull_meV_per_atom": 38, "cohesive_energy_eV_per_atom": 4.36, "band_gap_eV": 0.0, "states_at_fermi_level_per_eV_per_atom": 0.31, "unenhanced_sommerfeld_coefficient_mJ_per_K2_per_mol_of_atoms": 0.74, "density_g_per_cm3": 11.44, "volume_Å3_per_atom": 17.9, "magnetic_order": "none", "formation_energy_with_spin_orbit_eV_per_atom": -0.481, "band_gap_with_spin_orbit_eV": 0.0, "states_at_fermi_level_with_spin_orbit_per_eV_per_atom": 0.29, "dimensions_of_bonding": 3, "is_polar": false, "nearest_neighbours_Å": {"Pd–Bi": 2.89, "Pd–Pd": 2.89, "La–Pd": 2.95}, "neighbours": {"La": "12 Pd (4 at 2.95 and 8 at 2.97 Å) [cuboctahedron]", "Pd1": "4 La at 2.95 Å and 8 Pd at 2.97 Å [cuboctahedron]", "Pd2": "8 Pd at 2.89 Å and 4 Bi at 2.95 Å [cuboctahedron]", "Pd3": "8 Pd (2 at 2.89, 4 at 2.95 and 2 at 2.97 Å), 2 Bi at 2.89 Å and 2 La at 2.97 Å [cuboctahedron]", "Bi": "12 Pd (8 at 2.89 and 4 at 2.95 Å) [cuboctahedron]"}, "lowest_mixture_of_other_formulas": [{"formula": "La2Pd9Bi", "space_group": "Amm2", "share_of_atoms": 0.75, "formation_energy_eV_per_atom": -0.647, "structure_is_from": "our own calculations"}, {"formula": "Pd3Bi", "space_group": "Pmma", "share_of_atoms": 0.25, "formation_energy_eV_per_atom": -0.239, "structure_is_from": "the Materials Project"}], "energy_above_that_mixture_meV_per_atom": 38}, "notes_on_the_results": {"notes": ["The relaxed crystal is itself among the listed phases, one from Alexandria.", "No lower state came from starting with parallel spins."]}, "run_times": {"relaxation_and_ground_state": ["The learned potential PET-MAD, first guess at the structure, which DFT may not use (8 atoms): 15 s on 4 vCPUs (AMD EPYC).", "r²SCAN single point, 5 runs (8 atoms): from 8 s (216 k-points, light settings) to 17 s (576 k-points) on 4 vCPUs (AMD EPYC), summing to 63 s.", "r²SCAN relaxation (8 atoms, 294 k-points, 6 steps): 21 s on 4 vCPUs (AMD EPYC).", "r²SCAN relaxation (8 atoms, 576 k-points, 4 steps): 7 s on 16 vCPUs (AMD EPYC).", "r²SCAN single point with band energies (8 atoms, 294 k-points, bands at 160 k-points): 19 s on 4 vCPUs (AMD EPYC).", "r²SCAN single point with density of states (8 atoms, 128 k-points, 1,024-point k-mesh for the density of states): 16 s on 4 vCPUs (AMD EPYC).", "r²SCAN+SOC single point with density of states (8 atoms, 128 k-points, 1,024-point k-mesh for the density of states): 19 s on 16 vCPUs (AMD EPYC).", "Together these used 16 vCPU-minutes."]}}